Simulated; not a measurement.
{"formula": "Ni15AlSn4", "space_group": "P4/mmm", "property": "Bader charges", "method": {"name": "r²SCAN, with Bader's analysis of the density", "program": "our DFT code", "known_error": "In our tests on over 100 crystals, our DFT code's and VASP's mean charges of an element differed by 0.01 e in the median, and by about 0.3 e at most, in perchlorates, where our DFT code's match a calculation with all the electrons."}, "notes": ["Sites are numbered by element in the order of the structure's list, and are given only where an element's atoms differ by 0.05 e or more.", "A Bader charge is not an oxidation state: in a salt it's usually smaller, and in an alloy it also counts how the atoms share the space.", "Our own script averages the atoms' charges, and gives any maximum of the density on a bond between two like atoms of a non-metal or metalloid to those atoms.", "Electrons between the atoms, as in an electride, count as an atom's unless the density has a maximum there.", "The values leave out spin–orbit coupling."], "caution": "The crystal's structure or ground state is in some doubt; see the notes after the results.", "values": {"mean_charges_e": {"Ni": -0.29, "Al": 1.98, "Sn": 0.58}, "charges_of_unlike_sites_e": {"Ni1": -0.43, "Ni2": -0.19, "Ni3": -0.21, "Ni4": -0.2, "Ni5": -0.48, "Ni6": -0.19}, "mean_basin_volumes_Å3": {"Ni": 12.1, "Al": 5.3, "Sn": 14.7}}, "structure": {"cell": {"a": 3.666, "c": 18.21}, "sites": [["Ni", "1a", 0, 0, 0], ["Ni", "2e", 0, 0.5, 0.5], ["Ni", "2g", 0, 0, 0.1949], ["Ni", "2g", 0, 0, 0.3981], ["Ni", "4i", 0, 0.5, 0.0915], ["Ni", "4i", 0, 0.5, 0.2962], ["Al", "1c", 0.5, 0.5, 0], ["Sn", "2h", 0.5, 0.5, 0.194], ["Sn", "2h", 0.5, 0.5, 0.3981]], "relaxed_in": "r²SCAN", "starting_structure": "a calculated one from the Alexandria database"}, "ground_state": {"method": "r²SCAN", "program": "our DFT code", "energy_above_hull_meV_per_atom": 10, "magnetic_order": "ferromagnetic", "kind_of_order_is_decided_in_this_method": false}, "notes_on_the_results": {"notes": ["The remaining notes are on the crystal's structure and ground state.", "The magnetic order is undecided, since the lowest states are too close to rank with confidence. DFT often gives a metal weak moments that the real one lacks, so this one's may not be real."]}, "run_times": {"this_property": ["Our DFT code, r²SCAN single point with Bader charges (20 atoms, 900 k-points, spin-polarised): 6.1 min on 16 vCPUs (Intel Xeon)."]}}